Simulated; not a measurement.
{"formula": "YB", "space_group": "Cmcm", "property": "Raman spectrum", "method": {"name": "harmonic modes at Γ, from force constants by displacements in r²SCAN+rVV10", "program": "The DFT code, with our own scripts for the modes and their symmetries", "known_error": "In our tests on 8 metals, half of 23 measured Raman lines were met within 2.1%, but three were 13 to 15% off."}, "notes": ["Only a few kinds of bond are examined in naming a mode's motion, so it may also stretch others.", "The lines' areas aren't calculated.", "The k-points can move a metal's low modes far: in our tests a denser mesh raised one by half in one metal, and made a large imaginary one real in another."], "caution": "Some of these results are doubtful; see the notes after them.", "structure": {"cell": {"a": 3.553, "b": 12.916, "c": 3.187}, "sites": [["Y", "4c", 0, 0.1254, 0.25], ["B", "4c", 0, 0.477, 0.25]], "relaxed_in": "r²SCAN+rVV10", "starting_structure": "a calculated one from the Alexandria database"}, "values": {"lines_allowed_by_symmetry": 6, "strongest_line_cm-1": null, "strongest_line_percent_of_area": null, "strongest_line_efficiency_1e-9_per_cm_per_sr": null, "total_efficiency_1e-9_per_cm_per_sr": null, "lines": [{"frequency_cm-1": 136, "symmetry": "B3g", "kinetic_energy_and_motion": "Y 100%"}, {"frequency_cm-1": 137, "symmetry": "B1g", "kinetic_energy_and_motion": "Y 99%"}, {"frequency_cm-1": 159, "symmetry": "Ag", "kinetic_energy_and_motion": "Y 99%"}, {"frequency_cm-1": 456, "symmetry": "B1g", "kinetic_energy_and_motion": "B 99%"}, {"frequency_cm-1": 580, "symmetry": "Ag", "kinetic_energy_and_motion": "B 99%"}, {"frequency_cm-1": 950, "symmetry": "B3g", "kinetic_energy_and_motion": "B 100%; stretches B–B"}], "optical_modes_by_where_symmetry_allows_them": {"Raman": "2Ag + 2B1g + 2B3g", "infrared": "B1u + B2u + B3u"}}, "ground_state": {"method": "r²SCAN+rVV10", "program": "dft", "energy_above_hull_meV_per_atom": 28, "magnetic_order": "none"}, "notes_on_the_results": {"notes": ["In r²SCAN+rVV10 the crystal has no gap, so any laser would be in resonance.", "A separate calculation of its harmonic spectrum, by frozen waves, found no imaginary mode at its own wavevectors."]}, "run_times": {"this_property": ["r²SCAN+rVV10 finite-difference Γ-point phonons with their ground state (4 atoms, 2,880 k-points): 49 s on 16 vCPUs (AMD EPYC)."]}}